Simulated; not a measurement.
{"formula": "Sc2Pd4CuSn", "space_group": "R-3m", "property": "relaxed structure and formation energy", "method": {"name": "r²SCAN", "program": "dft", "known_error": "On alloys and other crystals with few anions or none in our tests, it missed measured formation enthalpies by 0.05 eV per atom and volumes by 1.5% on average. Its competing phases and elements may have used any of our builds. Put on one zero, their energies agreed within 0.13 meV per atom in nine of ten, but about one magnetic run in fifty ended in another state."}, "notes": ["A learned potential took the relaxation's first steps, and DFT finished it. No distortion of lower symmetry was looked for, except any that an order of spins or orbitals brings, so the crystal may be unstable against one.", "The values with spin–orbit coupling rest on a further run, with no atom moved. All the others leave it out.", "The hull is built from a list of measured and predicted phases of these elements, in the same method. Most of those were relaxed by a learned potential and then loosely by DFT, which in a few left the potential's cell as it was.", "In our tests the cohesive energies of 22 transition metals missed by 0.4 eV per atom on average, and a compound carries its elements' errors in proportion.", "The states at the Fermi level are averaged over about 0.1 eV.", "A label such as Pd1 counts that element's sites, in the structure's order.", "The formation energy is relative to hcp Sc (ferromagnetic in r²SCAN, unlike the real metal; the moments lower that metal by about 40 meV per Sc atom), fcc Pd (ferromagnetic in r²SCAN, unlike the real metal; the moments lower that metal by about 10 meV per Pd atom), fcc Cu and grey Sn.", "Our list of phases has no other structure of this formula, so none was compared.", "r²SCAN puts grey tin, the reference for Sn, about 0.1 eV per atom too far below white tin, the metal (against the real difference in Mehl et al., arXiv:2010.07168). So a metal's formation energy can be about 0.1 eV too high for each Sn atom, as our fit to measured intermetallics also finds, with a wide scatter. That changes its energy above the hull only where elemental Sn is a competing phase."], "structure": {"cell": {"a": 4.514, "c": 22.315}, "sites": [["Sc", "6c", 0, 0, 0.254], ["Pd", "6c", 0, 0, 0.1215], ["Pd", "6c", 0, 0, 0.3729], ["Cu", "3a", 0, 0, 0], ["Sn", "3b", 0, 0, 0.5]], "relaxed_in": "r²SCAN", "before_relaxation": {"source": "a calculated one from the Alexandria database", "space_group": "R-3m", "cell": {"a": 4.548, "c": 22.631}, "sites": [["Sc", "6c", 0, 0, 0.2539], ["Pd", "6c", 0, 0, 0.1222], ["Pd", "6c", 0, 0, 0.3728], ["Cu", "3a", 0, 0, 0], ["Sn", "3b", 0, 0, 0.5]]}}, "values": {"formation_energy_eV_per_atom": -0.753, "energy_above_hull_meV_per_atom": 54, "cohesive_energy_eV_per_atom": 4.7, "band_gap_eV": 0.0, "states_at_fermi_level_per_eV_per_atom": 0.42, "unenhanced_sommerfeld_coefficient_mJ_per_K2_per_mol_of_atoms": 0.98, "density_g_per_cm3": 8.83, "volume_Å3_per_atom": 16.41, "magnetic_order": "none", "formation_energy_with_spin_orbit_eV_per_atom": -0.749, "band_gap_with_spin_orbit_eV": 0.0, "states_at_fermi_level_with_spin_orbit_per_eV_per_atom": 0.42, "dimensions_of_bonding": 3, "is_polar": false, "nearest_neighbours_Å": {"Sc–Pd": 2.66, "Pd–Cu": 2.71, "Pd–Sn": 2.79}, "neighbours": {"Sc": "8 Pd at 2.66 to 2.96 Å, 3 Cu at 3.15 Å and 3 Sn at 3.25 Å", "Pd1": "1 Cu at 2.71 Å, 4 Sc (3 at 2.77 and 1 at 2.96 Å), 3 Sn at 2.79 Å and 6 Pd (3 at 3.18 and 3 at 3.29 Å)", "Pd2": "4 Sc (1 at 2.66 and 3 at 2.75 Å), 3 Cu at 2.75 Å, 1 Sn at 2.84 Å and 6 Pd (3 at 3.15 and 3 at 3.18 Å)", "Cu": "8 Pd (2 at 2.71 and 6 at 2.75 Å) and 6 Sc at 3.15 Å", "Sn": "8 Pd (6 at 2.79 and 2 at 2.84 Å) and 6 Sc at 3.25 Å"}, "lowest_mixture_of_other_formulas": [{"formula": "Sc2Pd5Cu", "space_group": "Pbam", "share_of_atoms": 0.455, "formation_energy_eV_per_atom": -0.832, "structure_is_by_analogy": true}, {"formula": "ScPd2Sn", "space_group": "Fm-3m", "share_of_atoms": 0.409, "formation_energy_eV_per_atom": -0.888, "structure_is_from": "the Materials Project"}, {"formula": "ScPdCu4", "space_group": "F-43m", "share_of_atoms": 0.068, "formation_energy_eV_per_atom": -0.35, "structure_is_from": "OQMD"}, {"formula": "ScCuSn", "space_group": "F-43m", "share_of_atoms": 0.068, "formation_energy_eV_per_atom": -0.607, "structure_is_by_analogy": true}], "energy_above_that_mixture_meV_per_atom": 54}, "notes_on_the_results": {"notes": ["No lower state came from starting with parallel or opposed spins."]}, "run_times": {"relaxation_and_ground_state": ["The learned potential PET-MAD, first guess at the structure, which DFT may not use (8 atoms): 17 s on 4 vCPUs (AMD EPYC).", "r²SCAN single point, 9 runs: from 4 s (8 atoms, 256 k-points, light settings) to 16 s (16 atoms, 128 k-points, spin-polarised, light settings) on 4 vCPUs (AMD EPYC), summing to 86 s.", "r²SCAN single point, 2 runs (16 atoms, 128 k-points, spin-polarised, light settings): 18 to 20 s each on 16 vCPUs (Intel Xeon).", "r²SCAN relaxation (8 atoms, 256 k-points, 4 steps): 7 s on 4 vCPUs (AMD EPYC).", "r²SCAN single point with band energies (8 atoms, 392 k-points, bands at 180 k-points): 10 s on 16 vCPUs (AMD EPYC).", "r²SCAN single point with density of states (8 atoms, 196 k-points, 1,568-point k-mesh for the density of states): 17 s on 4 vCPUs (AMD EPYC).", "r²SCAN+SOC single point with density of states (8 atoms, 196 k-points, 1,568-point k-mesh for the density of states): 17 s on 16 vCPUs (AMD EPYC).", "Together these used 26 vCPU-minutes."]}}